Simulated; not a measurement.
{"series": "Knocking atoms off bare Ru(0001), then modified (added Cl: 3 in the cell, or 4.0 per nm²), along the normal", "what_changes": "the kicked atoms", "about": "These values are gathered from the members' own records, and the series may have further members that aren't given here. A pair of members is compared in the methods that have both. The methods disagree on it if two put it in opposite orders, each by more than any stated margin, and it's otherwise too close to tell if one is within that margin. Signs are counted likewise. A percentage is null where the mean size is within the margin. Agreement between methods doesn't show that they're right.", "quantities": [{"quantity": "the least kick that takes it off, in eV", "methods_and_checks": ["Molecular dynamics in r²SCAN in VASP, on few k-points, with each threshold found to within 3%. Where surfaces are compared, each has one site, chosen for its few bonds to the host, and beside a foreign atom if any is. It needn't be the easiest site. A group's atoms all get the same velocity, and the threshold for a recoil of just one of them could be quite different. A sample was searched again in other functionals. Three thresholds in r²SCAN were checked against electron-beam damage. A threshold's largest part is the energy to free an atom, which was checked by 24 elements' cohesive energies, without zero-point or spin–orbit terms. In r²SCAN those are a mean of 0.36 eV (6%) off, and the differences between elements 0.51 eV (25%), of which 94% have the right sign. The three thresholds meet the marks that were set beforehand, but those differences miss theirs, of 20%, so a comparison between elemental solids is rough."], "members": [{"member": "Cl from atom 60, with 3 bonds to Ru", "r²SCAN": 3.96}, {"member": "RuCl from atom 58, with 11 bonds to Ru", "r²SCAN": 9.18}]}, {"quantity": "the frozen removal energy, in eV", "methods_and_checks": ["In VASP, on few k-points. The energy to take the kicked atoms far away with every atom frozen, theirs and the slab's, as single points on the r²SCAN structure. The slab and the free atoms are each neutral, and each the lowest that a few starting spins led to. The other methods start from r²SCAN's electronic states, and only rVV10 has long-range dispersion. Nothing relaxes, so it's more than a desorption energy. It can't be measured."], "members": [{"member": "Cl from atom 60, with 3 bonds to Ru", "r²SCAN": 3.91, "r²SCAN+rVV10": 4.11, "PBEsol": 4.28, "RPBE": 3.39}, {"member": "RuCl from atom 58, with 11 bonds to Ru", "r²SCAN": 8.73, "r²SCAN+rVV10": 9.34, "PBEsol": 10.38, "RPBE": 7.62}], "agreement": {"margin": 0.1, "all methods": {"on_each_member's_sign": {"agree": 2, "disagree": 0}, "on_each_pair's_order": {"agree": 1, "disagree": 0}}, "r²SCAN+rVV10 against r²SCAN": {"on_each_member's_sign": {"agree": 2, "disagree": 0}, "on_each_pair's_order": {"agree": 1, "disagree": 0}, "mean_difference": 0.405, "mean_absolute_difference_as_percent_of_the_mean_size": 6.4, "mean_absolute_difference_in_changes_between_members_as_percent_of_their_mean_size": 8.5}, "PBEsol against r²SCAN": {"on_each_member's_sign": {"agree": 2, "disagree": 0}, "on_each_pair's_order": {"agree": 1, "disagree": 0}, "mean_difference": 1.01, "mean_absolute_difference_as_percent_of_the_mean_size": 16.0, "mean_absolute_difference_in_changes_between_members_as_percent_of_their_mean_size": 26.6}, "RPBE against r²SCAN": {"on_each_member's_sign": {"agree": 2, "disagree": 0}, "on_each_pair's_order": {"agree": 1, "disagree": 0}, "mean_difference": -0.815, "mean_absolute_difference_as_percent_of_the_mean_size": 12.9, "mean_absolute_difference_in_changes_between_members_as_percent_of_their_mean_size": 12.2}}}]}